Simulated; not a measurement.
{"step": "SiI2N(CH3)2* → SiIN(CH3)2* + I*", "face": "ZrSi₂(021)", "about": "Part of a network of reactions for the thermal atomic layer deposition of ZrSi2 on itself. The slab was cut from the crystal at rev-vdW-DF2's lattice (a = 3.698, b = 14.789, c = 3.674 Å), and is 8.9 Å thick, with its lowest 56% of atoms held and Si outermost. In rev-vdW-DF2 it had the lowest surface energy, by only 2.8%, of 36 endings of 9 low-index faces that aren't polar, each in its smallest cell, at chemical potentials midway between those of the film's equilibria with its two neighbouring solids. In rev-vdW-DF2's tests of this slab with Cl, CO and an adatom, a finer k-mesh than the energies' moved an energy of adsorption by up to 0.02 eV (1.3%), a wider cell (where the site was the same) by 0.03 eV (2.3%), and more held layers by 0.10 eV (7.1%), where the percentages are of those energies' mean size. By rev-vdW-DF2's static energies this ending would take up more Si even at the film's Si-poor limit, so a lone fragment here binds to a face that would probably be partly covered.", "method": "Plane-wave PAW DFT in our DFT code. rev-vdW-DF2 made the structures and vibrations, from starts that learned potentials proposed, and r²SCAN+rVV10, optB88-vdW and RPBE are single points on those structures. optB88-vdW is close kin to rev-vdW-DF2, so their agreement shows little, and RPBE has no dispersion, so it binds large fragments too weakly. A star marks what is adsorbed. Each fragment is alone in its cell on a clean face, where a film that grows is crowded and rough. Energies are electronic, with no zero-point energy unless they say so. The slab is Zr18Si36, with its lowest 30 atoms held, in a cell of 0.92 nm² by 27.5 Å, with a dipole correction. Its k-mesh is 2×2 shifted for structures and 3×3 for energies, which are extrapolated from a Gaussian smearing of 0.2 eV. Each energy had a search for lower electronic states. rev-vdW-DF2's also tested for a magnet, and the other methods have spin only where it found one. Wavenumbers are with the slab held still, so by the reduced mass the stretch of a bond to one of its atoms is too low, by up to about half where that atom is much the lighter. Reactants and products are each at their lowest found, and apart, from runs that aren't among those timed here. Atoms count as bonded within 1.22 times the sum of their covalent radii plus 0.1 Å, and hollows of different stacking aren't told apart.", "search": "The learned potential PET-MAD began 18 scans and 40 guesses with the bonds half made, and refined the lowest, which it also tried at 24 other places. Another learned potential climbed from 32 copies of the lowest tops. DFT tried 3 of the lowest paths, and a lower one may exist. Moves between sites and conformers are taken to be faster than the step. One calculator jumped between all these structures, which is the likely cause of any warning on its trajectory's energy.", "known_errors": ["Against 15 barriers of small molecules on Ru, Rh, Ir and NiAl, derived from measurements (three are those of functionals that match molecular beams, one of them RPBE), the mean absolute error was 0.41 eV (46% of the mean size) in rev-vdW-DF2, 0.50 (55%) in r²SCAN+rVV10, 0.35 (39%) in optB88-vdW and 0.16 (18%) in RPBE. On average rev-vdW-DF2 put the 7 from the gas 0.56 eV (77%) too low, the 5 splittings on the surface 0.29 eV (31%) too low and the 3 recombinations 0.28 eV (22%) too high. In rev-vdW-DF2, 29 differences between them of over 0.2 eV (0.87 on average) were 58% off, and 86% had the right sign. So rev-vdW-DF2 missed our pass mark (0.2 eV and 25%, with differences under 50% off and 85% right in sign). RPBE met it. Trends between faces are barely tested. No measured case had a halogen, a precursor or a large ligand, or was on Mo or a silicide.", "A random 162 steps were searched again on PET-MAD alone, about three times as hard and from another seed. In rev-vdW-DF2 its top was over 0.1 eV lower (about 14% of a typical barrier) in 24, and that much higher in 11. Only 10 of the lower ones were converged saddles that lead to the products, and those were at most 0.5 eV lower.", "As a test of the program alone, VASP made r²SCAN+rVV10 single points on the same structures for 1099 steps of smaller fragments without spin. Its barriers differed from our DFT code's by a mean 0.004 eV (0.6% of their mean size), and by at most 0.03."], "outcome": "In DFT a rough band between a minimum of the reactants and one of the products showed no saddle above both, so the top is the highest minimum on it.", "top_above_the_reactants_eV": {"rev-vdW-DF2": -0.09, "r²SCAN+rVV10": -0.06, "optB88-vdW": -0.16, "RPBE": -0.26, "range": "0.20 eV, 140% of their mean size (0.10 eV without RPBE)"}, "reaction_energy_eV": {"rev-vdW-DF2": -0.84, "r²SCAN+rVV10": -1.06, "optB88-vdW": -0.87, "RPBE": -1.2, "range": "0.36 eV, 36% of their mean size (0.22 eV without RPBE)", "signs": "agree"}, "rates": {"about": "By transition-state theory, at kT/h over the highest in free energy of the top and the two sides, with no tunnelling, diffusion or count of equivalent paths. Where two fragments meet, a constant is per site, and is to be multiplied by both coverages. The adsorbate's atoms vibrate harmonically on a rigid slab, with imaginary modes and those under 50 cm⁻¹ raised to that, which understates the entropy of what is loosely bound.", "°C": [200, 300, 400], "forward": "In every method its free energy only falls, so it's at the theory's ceiling of kT/h, about 1e13 per s.", "backward": {"rev-vdW-DF2_zero_point_change_to_the_top_eV": 0.0, "rev-vdW-DF2_prefactor_over_the_top_at_300_°C_per_s": "1.7e+13", "log10_rate_constant_per_s": {"rev-vdW-DF2": [2.6, 4.2, 5.4], "r²SCAN+rVV10": [0.3, 2.3, 3.8], "optB88-vdW": [2.3, 4.0, 5.2], "RPBE": [-1.2, 1.1, 2.7], "range": [3.8, 3.1, 2.7], "range_without_RPBE": [2.3, 1.9, 1.6]}}}, "in_rev-vdW-DF2": {"apart": {"SiI2N(CH3)2*": "N to 1 Si; Si to 1 Si and 1 Zr; I to 1 Si and 1 Zr", "SiIN(CH3)2*": "Si to 2 Si and 1 Zr", "I*": "I to 1 Si and 1 Zr"}, "along_the_path": {"before": {"eV_against_the_top_on_the_structures_mesh": 0.0, "parting_Si10–I12_Å": 3.22, "bonded": "Si to 2 Si and 1 Zr; I to 1 Zr (×2)"}, "top": {"eV_against_the_top_on_the_structures_mesh": 0.0, "parting_Si10–I12_Å": 3.22, "bonded": "Si to 2 Si and 1 Zr; I to 1 Zr (×2)"}, "after": {"eV_against_the_top_on_the_structures_mesh": -0.41, "parting_Si10–I12_Å": 4.65, "bonded": "Si to 2 Si and 1 Zr; I to 1 Zr; I to 1 Si and 2 Zr"}}, "at_the_top": {"bonds_to_the_slab_Å": {"Si10–Si(s)": [2.37, 2.37], "Si10–Zr(s)": [3.24], "I11–Zr(s)": [3.02], "I12–Zr(s)": [3.02]}, "own_bonds_Å": {"C1–N5": 1.46, "N5–C6": 1.46, "N5–Si10": 1.72}, "bader_charge_e": -0.72, "bader_charges_e": {"C1": 0.34, "N5": -1.44, "C6": 0.34, "Si10": 0.92, "I11": -0.49, "I12": -0.49}, "work_function_eV": {"clean": 4.95, "with_it": 4.74}, "d_band_centre_of_the_bonded_atoms_when_clean_eV": 1.3, "largest_move_of_a_slab_atom_Å": 0.22, "wavenumbers_cm-1": "11i 32 41 44 67 72 89 89 99 115 149 187 195 197 293 354 372 659 966 1040 1063 1113 1149 1259 1391 1410 1415 1424 1434 1456 2892 2896 2943 2948 3014 3015", "structure_Å": "C1 0.00 0.00 3.02; H2 -0.31 0.26 4.05; H3 0.20 0.93 2.47; H4 0.94 -0.58 3.07; N5 -1.03 -0.78 2.34; C6 -1.36 -2.03 3.02; H7 -1.73 -1.84 4.04; H8 -0.46 -2.67 3.08; H9 -2.13 -2.58 2.46; Si10 -1.96 -0.16 1.04; I11 -4.97 -0.68 2.02; I12 -2.61 2.84 2.02; Zr(s) -0.19 -1.34 -1.40; Si(s) -2.82 -1.71 -0.53; Si(s) -0.85 1.23 -0.52; Zr(s) -5.19 -0.20 -0.96; Zr(s) -3.14 2.86 -0.96"}}, "notes": ["Another path has a saddle in rev-vdW-DF2, at +0.38 eV from this top.", "In rev-vdW-DF2, r²SCAN+rVV10, optB88-vdW, RPBE the top lies below the reactants or the products, so the barrier is only the rise to the higher of those."], "run_times": ["a search for a fragment's poses with the learned potential PET-MAD (66 atoms): 372 s on 16 vCPUs (AMD EPYC).", "a search for a step's saddles with the learned potential PET-MAD (66 atoms): 801 s on 16 vCPUs (AMD EPYC).", "rev-vdW-DF2 search for a saddle and its ends in our DFT code, with the learned potential PET-MAD choosing the steps, 2 runs (66 atoms): 561 to 930 s each on 16 vCPUs (AMD EPYC).", "rev-vdW-DF2 relaxation of a slab in our DFT code (54 atoms): 18 s on 16 vCPUs (AMD EPYC).", "rev-vdW-DF2 single point on a slab in our DFT code, with a search for lower electronic states, 3 runs (54 to 66 atoms): 10 to 376 s each on 16 vCPUs (AMD EPYC, Intel Xeon).", "r²SCAN+rVV10 single point on a slab in our DFT code, with a search for lower electronic states, 2 runs (54 to 66 atoms): 84 to 227 s each on 16 vCPUs (AMD EPYC, Intel Xeon).", "optB88-vdW single point on a slab in our DFT code, with a search for lower electronic states, 2 runs (54 to 66 atoms): 53 to 75 s each on 16 vCPUs (Intel Xeon).", "RPBE single point on a slab in our DFT code, with a search for lower electronic states, 2 runs (54 to 66 atoms): 24 to 42 s each on 16 vCPUs (AMD EPYC, Intel Xeon).", "searches for saddles and their ends with a learned potential, and not DFT (66 atoms): 27 s on one shared H100.", "rev-vdW-DF2 force constants of an adsorbate by finite differences in our DFT code, 2 runs (66 atoms): 401 to 949 s each on 16 vCPUs (AMD EPYC, Intel Xeon)."]}